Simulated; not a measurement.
{"formula": "Ba2Cr3As2O2", "space_group": "I4/mmm", "property": "phonon spectrum", "method": {"name": "harmonic phonons by finite displacements in r²SCAN", "program": "The DFT code for the forces and phonopy 4.13 for the interpolation, with our own scripts for the force constants and sums", "known_error": "In our tests on crystals that r²SCAN makes magnetic metals, the highest optical frequency at Γ, without any longitudinal shift, was typically 4% from the measured one and at worst 19% (12 crystals), but it gave a stable ferromagnet (hcp Co) a large imaginary mode in two programs."}, "notes": ["The force constants are from frozen waves at 12 distinct wavevectors, on a superlattice that is at least 11 Å across.", "The k-mesh stands for a supercell 46 Å across, and not the 48 or more that we aim at in a metal, to keep within our limits on one calculation's memory and time.", "Its magnetic state has less symmetry than its space group, as has any distortion that comes with it, which can split modes, and where it makes two kinds of one named point, the softer is listed.", "The electrons are smeared by 0.15 eV, which weakens any anomaly that comes from the Fermi surface.", "The sums over the modes are given whether or not the crystal survives to each temperature, and leave out anharmonicity, thermal expansion, the electrons' part and the spins' part.", "The k-points can move a metal's low modes far: in our tests a denser mesh raised one by half in one metal, and made a large imaginary one real in another.", "An instability that the Fermi surface causes between the calculated wavevectors could be missed, as could a weak one to a uniform strain.", "The Debye temperature is that of a Debye spectrum with the same mean frequency, and can lie far from the usual one, which rests on the sound waves.", "Wavevectors q are in the reciprocal axes of the conventional cell.", "The remaining notes are on the crystal's structure and ground state.", "r²SCAN can give a metal moments that are too large, or that the real one lacks, and can choose the wrong order.", "r²SCAN's large moments on Cr made several metals' volumes over 5% too large in our tests.", "r²SCAN puts the magnetic metals Cr, Fe and Co too low in energy beside many of their compounds, so this crystal's energy above the hull may be too high."], "structure": {"cell": {"a": 4.089, "c": 20.642}, "sites": [["Ba", "4e", 0, 0, 0.4109], ["Cr", "2a", 0, 0, 0], ["Cr", "4d", 0, 0.5, 0.25], ["As", "4e", 0, 0, 0.1768], ["O", "4c", 0, 0.5, 0]], "relaxed_in": "r²SCAN", "starting_structure": "a calculated one from the Open Quantum Materials Database"}, "values": {"has_imaginary_modes": false, "highest_frequency_cm-1": 585, "optical_frequencies_at_gamma_cm-1": [82, 82, 84, 84, 86, 120, 126, 137, 139, 161, 162, 175, 209, 216, 223, 231, 243, 249, 256, 298, 314, 316, 435, 436], "frequencies_at_zone_boundary_cm-1": {"q = (0, 0, 1)": [46, 46, 47, 47, 52, 63, 102, 102, 117, 124, 138, 152, 154, 161, 162, 209, 215, 223, 230, 243, 249, 261, 300, 314, 316, 435, 436], "q = (1/2, 0, 1/2)": [63, 78, 86, 90, 91, 100, 101, 102, 113, 131, 137, 137, 163, 200, 201, 201, 233, 243, 243, 246, 250, 251, 264, 315, 381, 426, 537], "q = (1/2, 1/2, 0)": [82, 86, 95, 104, 105, 106, 107, 120, 122, 122, 147, 147, 150, 150, 178, 210, 214, 216, 230, 230, 246, 246, 313, 314, 417, 448, 582]}, "dispersion_cm-1": {"(ζ, 0, 0)": {"ζ = 0": [0, 0, 0, 82, 82, 84, 85, 86, 120, 126, 137, 139, 161, 162, 175, 209, 216, 223, 231, 243, 249, 256, 298, 314, 316, 435, 436], "ζ = 1/2": [65, 84, 85, 89, 90, 98, 98, 99, 113, 132, 136, 140, 164, 201, 207, 207, 230, 236, 236, 249, 252, 252, 263, 317, 380, 426, 536], "ζ = 1": [46, 46, 47, 47, 52, 63, 102, 102, 117, 124, 138, 152, 154, 161, 162, 209, 215, 223, 230, 243, 249, 261, 300, 314, 316, 435, 436]}, "(ζ, ζ, 0)": {"ζ = 0": [0, 0, 0, 82, 82, 84, 85, 86, 120, 126, 137, 139, 161, 162, 175, 209, 216, 223, 231, 243, 249, 256, 298, 314, 316, 435, 436], "ζ = 1/4": [66, 69, 74, 84, 96, 103, 109, 109, 110, 124, 128, 154, 154, 175, 213, 218, 218, 233, 238, 241, 243, 254, 266, 299, 387, 444, 539], "ζ = 1/2": [82, 86, 95, 104, 105, 106, 107, 120, 122, 122, 147, 147, 150, 150, 178, 210, 214, 216, 230, 230, 246, 246, 313, 314, 417, 448, 582]}, "(0, 0, ζ)": {"ζ = 0": [0, 0, 0, 82, 82, 84, 85, 86, 120, 126, 137, 139, 161, 162, 175, 209, 216, 223, 231, 243, 249, 256, 298, 314, 316, 435, 436], "ζ = 1/2": [24, 24, 30, 66, 67, 77, 96, 97, 119, 125, 137, 143, 161, 162, 168, 209, 216, 223, 230, 243, 249, 258, 299, 314, 316, 435, 436], "ζ = 1": [46, 46, 47, 47, 52, 63, 102, 102, 117, 124, 138, 152, 154, 161, 162, 209, 215, 223, 230, 243, 249, 261, 300, 314, 316, 435, 436]}}, "density_of_states": {"bin_width_cm-1": 40, "percent_of_modes": [1, 8, 25, 13, 8, 18, 12, 5, 1, 2, 3, 2, 1, 2, 1]}, "mean_frequency_cm-1": 197, "mean_frequency_by_element_cm-1": {"Ba": 105, "Cr": 196, "As": 151, "O": 338}, "debye_temperature_of_the_mean_frequency_K": 378, "widest_gap_cm-1": 9, "branch_groups": [{"branches": 25, "range_cm-1": [0, 417], "kinetic_energy_percent": {"Cr": 35, "As": 24, "Ba": 24, "O": 17}}, {"branches": 2, "range_cm-1": [426, 585], "kinetic_energy_percent": {"O": 92}}], "zero_point_energy_meV_per_atom": 36.7, "vibrational_free_energy_meV_per_atom": {"50 K": 36, "100 K": 33, "200 K": 15, "298 K": -13, "600 K": -139, "1000 K": -366}, "vibrational_entropy_J_per_K_mol_atoms": {"50 K": 3.2, "100 K": 10.4, "200 K": 22.7, "298 K": 31.4, "600 K": 48.0, "1000 K": 60.5}, "isochoric_heat_capacity_J_per_K_mol_atoms": {"50 K": 6.6, "100 K": 14.3, "200 K": 20.7, "298 K": 22.7, "600 K": 24.3, "1000 K": 24.7}, "isochoric_specific_heat_at_298_K_J_per_g_K": 0.334, "mean_on_site_force_constant_N_per_m": {"Ba": 100, "Cr": 136, "As": 119, "O": 121}, "rms_displacement_along_one_axis_at_298_K_Å": {"Ba": 0.083, "Cr": 0.089, "As": 0.092, "O": 0.09}, "rms_displacement_along_one_axis_at_0_K_Å": {"Ba": 0.036, "Cr": 0.045, "As": 0.043, "O": 0.061}, "rms_displacement_by_axis_at_298_K_Å": {"Ba": {"c": 0.085, "perpendicular to c": 0.081}, "Cr": {"c": 0.096, "perpendicular to c": 0.086}, "As": {"c": 0.099, "perpendicular to c": 0.088}, "O": {"c": 0.113, "perpendicular to c": 0.076}}}, "ground_state": {"method": "r²SCAN", "program": "dft", "energy_above_hull_meV_per_atom": 17, "magnetic_order": "antiferromagnetic"}, "notes_on_the_results": {"notes": ["The zone's boundary is listed only where a wave doubles the cell. The softest mode there has 70% of its kinetic energy on Ba and 16% on Cr, and moves the atoms mostly perpendicular to c.", "The forces are those of its calculated antiferromagnetic order at 0 K.", "The dispersion's lines are in the reciprocal axes of the conventional cell, and run from Γ up to the wave that doubles the primitive cell. The moments make some equivalent directions unlike. Each line is only one of those, and its indices don't say which."]}, "run_times": {"this_property": ["r²SCAN single point, 96 runs (spin-polarised): from 20 s (18 atoms, 256 k-points) to 6.8 min (72 atoms, 64 k-points) on 16 vCPUs (AMD EPYC), summing to 5.5 h.", "phonopy, phonon spectrum and thermal properties from given force constants (9 atoms): 2 s on 4 vCPUs (AMD EPYC).", "phonopy, phonon density of states from given force constants (9 atoms): 2 s on 4 vCPUs (AMD EPYC).", "phonopy, phonon dispersion from given force constants (9 atoms): 2 s on 4 vCPUs (AMD EPYC).", "Together these used 88 vCPU-hours."]}}